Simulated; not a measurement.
{"formula": "La6PTe3S2", "space_group": "C2/m", "property": "orbital make-up of the electronic states", "method": {"name": "r²SCAN+rVV10, with Löwdin's projections of the states", "program": "our DFT code", "known_error": "In our tests on 61 crystals, our DFT code and VASP agreed within 0.05 eV on a centre and 1 point on a share nine times in ten, but another choice of orbitals often changes a share by 10 to 60% of itself, and typically moves a centre by 0.1 eV, or by 0.3 for an early metal's d and 0.7 for a metal's p."}, "notes": ["Our DFT code projects the states on free atoms' orbitals, made orthogonal by Löwdin's method, and our own script averages over energy, so counts and shares are approximate.", "A shell's centre is the mean energy of the middle 80% of its filled states, over all its element's atoms, and its marks are the means around their 10% and 90% points. Its count includes its share of the bonds, so a formally empty shell has one too.", "Energies are from the Fermi level, and states are counted down to −12 eV, or −17 for La 5d, P 3p, Te 5s, Te 5p and S 3p. A shell may have gaps between its marks, so its centre is a mean and needn't be a level. Weight in a distant band can pull a mark far out, and the centre too.", "Densities of states are of both spins, and are converged to about 5%, except beside narrow peaks and in dips. Those at the Fermi level are averaged over about 0.1 eV, so beside a steep edge they take in its tail.", "The rest of the states lies in shells that aren't named, such as most elements' outer s, or in no orbital, as between the atoms. Most metals' empty p shells aren't projected on, so their neighbours' counts and shares take in part of that weight.", "The d shell of La is wide enough to take in part of the neighbours' states, so its weight in the filled states and at the Fermi level can be too high.", "The f shell of La is empty in the free atom, so its count is mixed in from other states, and its weight in the filled states and at the Fermi level depends much on the projection.", "These states are calculated without spin–orbit coupling, which would split Te 5p."], "structure": {"cell": {"a": 7.481, "b": 12.963, "c": 7.767, "beta": 108.73}, "sites": [["La", "4i", 0.2602, 0, 0.7878], ["La", "8j", 0.2363, 0.1655, 0.2125], ["P", "2a", 0, 0, 0], ["Te", "2d", 0, 0.5, 0.5], ["Te", "4h", 0, 0.1668, 0.5], ["S", "4g", 0, 0.3333, 0]], "relaxed_in": "r²SCAN+rVV10", "starting_structure": "a calculated one from the Alexandria database"}, "values": {"filled_shells": {"La 5d": {"electrons_per_atom": 2.1, "centre_eV": null, "lower_mark_eV": null, "upper_mark_eV": -0.3}, "La 4f": {"electrons_per_atom": 0.2, "centre_eV": -2.3, "lower_mark_eV": -4.9, "upper_mark_eV": -0.2}, "P 3p": {"electrons_per_atom": 3.7, "centre_eV": -2.82, "lower_mark_eV": -3.7, "upper_mark_eV": -2.5}, "Te 5s": {"electrons_per_atom": 1.6, "centre_eV": -11.88, "lower_mark_eV": -12.0, "upper_mark_eV": -11.7}, "Te 5p": {"electrons_per_atom": 4.4, "centre_eV": -3.55, "lower_mark_eV": -4.6, "upper_mark_eV": -2.6}, "S 3p": {"electrons_per_atom": 4.5, "centre_eV": -4.64, "lower_mark_eV": -5.1, "upper_mark_eV": -3.7}}, "states_at_the_fermi_level_per_eV_per_atom": 0.38, "mean_states_per_eV_per_atom_in_ranges_from_the_fermi_level": {"−1.5 to 0 eV": 0.28, "−0.3 to 0 eV": 0.44, "0 to 0.3 eV": 0.32, "0 to 1.5 eV": 0.89}, "shares_at_the_fermi_level_percent": {"La 5d": 75, "La 4f": 14, "Te 5p": 4, "S 3p": 1, "P 3p": 1, "the rest": 5}, "states_at_the_fermi_level_per_eV_per_atom_of_its_element": {"La 5d": 0.56, "La 4f": 0.1, "P 3p": 0.049, "Te 5s": 0.002, "Te 5p": 0.058, "S 3p": 0.032}}, "ground_state": {"method": "r²SCAN+rVV10", "program": "our DFT code", "energy_above_hull_meV_per_atom": 0, "magnetic_order": "none"}, "notes_on_the_results": {"notes": ["Part of La 5d lies far down, among the s bands, which pull its lower mark down to −8.5 eV, and can pull its centre too, which comes out at −3.00 eV, so neither is given as a value.", "Within 1.5 eV of the Fermi level the density of states, per eV and atom and averaged over about 0.1 eV, is highest (2.84) at the upper end of that range. Unaveraged, it is under 0.002, as in a gap or a very light band, from about −2.06 to −1.41 eV."]}, "run_times": {"this_property": ["Our DFT code, r²SCAN+rVV10 single point with density of states (12 atoms, 180 k-points, 1,089-point k-mesh for the density of states): 78 s on 16 vCPUs (AMD EPYC)."]}}